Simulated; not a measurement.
{"formula": "CaAg3Ge2", "space_group": "Immm", "property": "Bader charges", "method": {"name": "r²SCAN, with Bader's analysis of the density", "program": "our DFT code", "known_error": "In our tests on over 100 crystals, our DFT code's and VASP's mean charges of an element differed by 0.01 e in the median, and by about 0.3 e at most, in perchlorates, where our DFT code's match a calculation with all the electrons."}, "notes": ["Sites are numbered by element in the order of the structure's list, and are given only where an element's atoms differ by 0.05 e or more.", "A Bader charge is not an oxidation state: in a salt it's usually smaller, and in an alloy it also counts how the atoms share the space.", "Our own script averages the atoms' charges, and gives any maximum of the density on a bond between two like atoms of a non-metal or metalloid to those atoms.", "Electrons between the atoms, as in an electride, count as an atom's unless the density has a maximum there."], "structure": {"cell": {"a": 4.423, "b": 7.903, "c": 13.667}, "sites": [["Ca", "4i", 0, 0, 0.1353], ["Ag", "4g", 0, 0.3293, 0], ["Ag", "8l", 0, 0.199, 0.3257], ["Ge", "4h", 0, 0.3453, 0.5], ["Ge", "4j", 0.5, 0, 0.3132]], "relaxed_in": "r²SCAN", "starting_structure": "a calculated one from the Alexandria database"}, "values": {"mean_charges_e": {"Ca": 1.39, "Ag": -0.22, "Ge": -0.37}, "charges_of_unlike_sites_e": {"Ag1": -0.17, "Ag2": -0.24, "Ge1": -0.49, "Ge2": -0.26}, "mean_basin_volumes_Å3": {"Ca": 13.4, "Ag": 21.2, "Ge": 21.2}}, "ground_state": {"method": "r²SCAN", "program": "our DFT code", "energy_above_hull_meV_per_atom": 127, "magnetic_order": "none"}, "run_times": {"this_property": ["Our DFT code, r²SCAN single point with Bader charges (12 atoms, 432 k-points): 21 s on 16 vCPUs (Intel Xeon)."]}}